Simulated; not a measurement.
{"formula": "Sr3CaO4", "space_group": "Pm-3m", "property": "Seebeck coefficient against doping and temperature", "of": {"carriers": "electrons"}, "method": {"name": "Boltzmann equation at a constant relaxation time, on HSE06's bands with spin–orbit coupling, as our own script fitted them to its levels and r²SCAN's", "program": "The DFT code and BoltzTraP2 26.3.1", "known_error": "In our only tests with gaps over 1 eV in r²SCAN, on three oxides and TiCoSb, whose gaps reach 2.2 eV, it fell short of all 14 measured coefficients, typically by a third."}, "notes": ["BoltzTraP2 interpolated the bands from 97 k-points that symmetry leaves distinct, and misses further points near the edges by about 1 meV.", "Each mass is that of one parabolic band with as many electrons and the same conductivity or Seebeck coefficient.", "While one sign of carrier conducts, the coefficient depends on how the relaxation time changes with energy, and not on its length. The second set of values has scattering in proportion to the density of states, which in doped crystals missed measurements by more, nearly always falling short, and sometimes had the wrong sign.", "The highest power factor is sought among the dopings of 10¹⁷ to 10²¹ per cm³ that give the coefficient the carriers' own sign, and leave the Fermi level within 0.5 eV of the gap.", "Doping only moves the Fermi level in the static crystal's bands, which is crude at 10²¹ per cm³. Phonon drag and polarons are left out, and whether the crystal can be so doped or so heated isn't calculated.", "The remaining notes are on the crystal's structure and ground state.", "The gap in r²SCAN is typically 20 to 30% too narrow, by our tests."], "caution": "The crystal's structure or ground state is in some doubt; see the notes after the results.", "structure": {"cell": {"a": 5.082}, "sites": [["Sr", "3c", 0, 0.5, 0.5], ["Ca", "1a", 0, 0, 0], ["O", "1b", 0.5, 0.5, 0.5], ["O", "3d", 0.5, 0, 0]], "relaxed_in": "r²SCAN", "starting_structure": "a calculated one from the Materials Project"}, "values": {"net_doping_per_cm3": [1e+18, 1e+19, 1e+20, 1e+21], "seebeck_coefficient_microvolt_per_K": {"300 K": [-521, -325, -144, -36], "600 K": [-610, -412, -220, -71], "900 K": [-662, -464, -269, -102]}, "seebeck_coefficient_with_scattering_by_density_of_states_microvolt_per_K": {"300 K": [-470, -277, -109, -23], "600 K": [-564, -366, -180, -47], "900 K": [-616, -418, -226, -71]}, "conductivity_over_relaxation_time_1e18_per_ohm_m_s": {"300 K": [0.052, 0.52, 5.2, 51], "600 K": [0.052, 0.52, 5.2, 51], "900 K": [0.052, 0.52, 5.2, 50]}, "fermi_level_above_the_conduction_band_bottom_eV": {"300 K": [-0.09, -0.03, 0.06, 0.29], "600 K": [-0.23, -0.11, 0.02, 0.29], "900 K": [-0.4, -0.22, -0.03, 0.27]}, "conductivity_mass_in_electron_masses": {"300 K": [0.54, 0.54, 0.54, 0.55], "600 K": [0.54, 0.54, 0.54, 0.56], "900 K": [0.54, 0.54, 0.54, 0.56]}, "seebeck_mass_in_electron_masses": {"300 K": [1.2, 1.2, 1.2, 1.2], "600 K": [1.2, 1.2, 1.2, 1.2], "900 K": [1.2, 1.2, 1.2, 1.2]}, "highest_power_factor_over_relaxation_time_1e10_W_per_m_K2_s": {"300 K": 11, "600 K": 30, "900 K": 55}, "doping_at_that_power_factor_per_cm3": {"300 K": 1e+20, "600 K": 3e+20, "900 K": 6e+20}, "seebeck_coefficient_at_that_power_factor_microvolt_per_K": {"300 K": -131, "600 K": -133, "900 K": -133}, "gap_of_these_bands_eV": 4.83}, "ground_state": {"method": "r²SCAN", "program": "dft", "energy_above_hull_meV_per_atom": 37, "magnetic_order": "none"}, "notes_on_the_results": {"notes": ["The bands are r²SCAN's, corrected by a fit to HSE06's own levels at 47 k-points. Near the edges the fit misses a point that is left out of it by about 2 meV, on average.", "The bands have a gap of 4.83 eV, against a gap of 3.80 eV in r²SCAN with spin–orbit coupling.", "Within 0.3 eV of their bottom, the conduction bands have minima at Γ (one valley, shared by 3 bands).", "The remaining notes are on the crystal's structure and ground state.", "Another structure of this formula, one from Alexandria in space group Cmmm, lies 11 meV per atom below the crystal."]}, "run_times": {"this_property": ["r²SCAN+SOC single point with band energies, 2 runs (8 atoms, 5×5×5 k-mesh): 6 s (bands at 28 k-points) and 12 s (bands at 76 k-points) on 16 vCPUs (AMD EPYC).", "r²SCAN+SOC single point with band energies, 2 runs (8 atoms, 5×5×5 k-mesh): 11 s (bands at 8 k-points) and 13 s (bands at 17 k-points) on 4 vCPUs (AMD EPYC).", "Gaussian-process model of a hybrid's correction to the bands, 3 runs: 1 to 2 s each on 4 vCPUs (AMD EPYC), summing to 4 s.", "HSE06+SOC single point with band energies, 2 runs (8 atoms, 54 k-points, light settings): 20 s (bands at 17 k-points) and 36 s (bands at 22 k-points) on 16 vCPUs (AMD EPYC).", "BoltzTraP2, band interpolation and Boltzmann transport (8 atoms, 16 bands, 97 irreducible k-points): 7 s on 4 vCPUs (AMD EPYC).", "BoltzTraP2, band interpolation and search for valleys (8 atoms, 16 bands, 97 irreducible k-points): 3 s on 4 vCPUs (AMD EPYC).", "Together these used 22 vCPU-minutes."]}}